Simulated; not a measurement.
{"formula": "Fr2NaCeI6", "space_group": "Fm-3m", "property": "orbital make-up of the electronic states", "method": {"name": "r²SCAN+U (U = 1 eV on Ce), with Löwdin's projections of the states", "program": "dft", "known_error": "We haven't tested it with a U on an f shell, and without a U another choice of orbitals often changes a share by 10 to 60% of itself, and typically moves a centre by 0.1 eV, or by 0.3 for an early metal's d and 0.7 for a metal's p."}, "notes": ["The DFT code projects the states on free atoms' orbitals, made orthogonal by Löwdin's method, and our own script averages over energy, so counts and shares are approximate.", "A shell's centre is the mean energy of the middle 80% of its filled states, over all its element's atoms, and its marks are the means around their 10% and 90% points. Its count includes its share of the bonds, so a formally empty shell has one too.", "Energies are from the valence-band top, and states are counted down to −12 eV, or −17 for Ce 5d and I 5p. A shell may have gaps between its marks, so its centre is a mean and needn't be a level. Weight in a distant band can pull a mark far out, and the centre too.", "The U lowers the filled states of the shell that it acts on and raises the empty ones, so these figures depend on its size.", "The shares of the highest filled and the lowest empty state are means over any states that are degenerate with them. Those within 0.3 eV can differ, since a flatter band nearby can outweigh that state.", "The rest of the states lies in shells that aren't named, such as most elements' outer s, or in no orbital, as between the atoms. Most metals' empty p shells aren't projected on, so their neighbours' counts and shares take in part of that weight.", "The d shell of Ce is wide enough to take in part of the neighbours' states, so its weight in the filled states can be too high.", "These states are calculated without spin–orbit coupling, which would split Ce 4f and I 5p.", "The remaining notes are on the crystal's structure and ground state.", "Nearly all the compounds of Fr from which the hull is built are copies of like elements' compounds, so a missing competing phase is likelier than usual.", "In our tests on UO₂, CeO₂ and CeF₃, the gap in r²SCAN+U was about 1 to 3 eV too narrow (against the measured gaps in Chen and Kaltsoyannis, J. Phys. Chem. C 126, 11426, 2022; Lukens et al., Chemical Science, 2023; and Itoh et al., Journal of Luminescence, 2009).", "r²SCAN+U can choose the wrong magnetic order, or give one to a crystal that really has none."], "caution": "The crystal's structure or ground state is in some doubt; see the notes after the results.", "structure": {"cell": {"a": 12.496}, "sites": [["Fr", "8c", 0.25, 0.25, 0.25], ["Na", "4a", 0, 0, 0], ["Ce", "4b", 0.5, 0.5, 0.5], ["I", "24e", 0.2501, 0, 0]], "relaxed_in": "r²SCAN+U (U = 1 eV on Ce)", "starting_structure": "a guess, made by putting other elements into another crystal's structure, with its cell estimated from like compounds, by learned potentials and a fit to DFT's volumes"}, "values": {"filled_shells": {"Ce 5d": {"electrons_per_atom": 1.8, "centre_eV": null, "lower_mark_eV": null, "upper_mark_eV": -1.6}, "Ce 4f": {"electrons_per_atom": 1.2, "centre_eV": -0.11, "lower_mark_eV": -1.1, "upper_mark_eV": 0.0}, "I 5p": {"electrons_per_atom": 5.5, "centre_eV": -1.56, "lower_mark_eV": -2.5, "upper_mark_eV": -0.8}}, "shares_within_0.3_eV_of_the_valence_band_top_percent": {"Ce 4f": 100}, "shares_within_0.3_eV_of_the_conduction_band_bottom_percent": {"Ce 4f": 96, "I 5p": 3, "the rest": 1}, "shares_of_the_highest_filled_state_percent": {"Ce 4f": 100}, "shares_of_the_lowest_empty_state_percent": {"Ce 4f": 97, "I 5p": 1, "the rest": 2}, "other_spins_edge_below_the_valence_band_top_eV": 0.55, "other_spins_edge_above_the_conduction_band_bottom_eV": 0.91, "top_and_bottom_have_opposite_spins": false}, "ground_state": {"method": "r²SCAN+U", "program": "dft", "energy_above_hull_meV_per_atom": 0, "magnetic_order": "ferromagnetic", "kind_of_order_is_decided_in_this_method": false}, "notes_on_the_results": {"notes": ["Part of Ce 5d lies far down, among the s bands, which pull its lower mark down to −10.6 eV, and can pull its centre too, which comes out at −2.82 eV, so neither is given as a value.", "The remaining notes are on the crystal's structure and ground state.", "The magnetic order is undecided, since the lowest states are too close to rank with confidence. The spins lie 8.8 Å or more apart and hardly couple, so they would be paramagnetic at all but the lowest temperatures.", "The electrons with a U may settle in several states, and this is the lowest that a search found in this cell."]}, "run_times": {"this_property": ["r²SCAN+U single point with density of states (10 atoms, 4×4×4 k-mesh, 8×8×8 k-mesh for the density of states, spin-polarised): 52 s on 16 vCPUs (Intel Xeon)."]}}